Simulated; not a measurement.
{"formula": "Sc4Ir2Au", "space_group": "R-3m", "property": "Bader charges", "method": {"name": "r²SCAN, with Bader's analysis of the density", "program": "our DFT code", "known_error": "In our tests on over 100 crystals, our DFT code's and VASP's mean charges of an element differed by 0.01 e in the median, and by about 0.3 e at most, in perchlorates, where our DFT code's match a calculation with all the electrons."}, "notes": ["Sites are numbered by element in the order of the structure's list, and are given only where an element's atoms differ by 0.05 e or more.", "A Bader charge is not an oxidation state: in a salt it's usually smaller, and in an alloy it also counts how the atoms share the space.", "Our own script averages the atoms' charges, and gives any maximum of the density on a bond between two like atoms of a non-metal or metalloid to those atoms.", "Electrons between the atoms, as in an electride, count as an atom's unless the density has a maximum there.", "The values leave out spin–orbit coupling."], "structure": {"cell": {"a": 4.586, "c": 22.172}, "sites": [["Sc", "6c", 0, 0, 0.1299], ["Sc", "6c", 0, 0, 0.3815], ["Ir", "6c", 0, 0, 0.2515], ["Au", "3a", 0, 0, 0]], "relaxed_in": "r²SCAN", "starting_structure": "a calculated one from the Alexandria database"}, "values": {"mean_charges_e": {"Sc": 1.57, "Ir": -2.42, "Au": -1.45}, "charges_of_unlike_sites_e": {"Sc1": 1.54, "Sc2": 1.6}, "mean_basin_volumes_Å3": {"Sc": 11.2, "Ir": 32.8, "Au": 24.1}}, "ground_state": {"method": "r²SCAN", "program": "our DFT code", "energy_above_hull_meV_per_atom": 21, "magnetic_order": "none"}, "run_times": {"this_property": ["Our DFT code, r²SCAN single point with Bader charges (7 atoms, 864 k-points): 16 s on 4 vCPUs (AMD EPYC)."]}}